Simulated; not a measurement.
{"formula": "BiSn3S6", "space_group": "P2_1/m", "property": "band gap", "method": {"name": "HSE06, without phonons or spin–orbit coupling, but for the values that name the coupling", "program": "dft", "known_error": "In our tests HSE06 closed several narrow gaps, of up to 0.3 eV, and an optical one of 0.75 eV. A zero can also be false where the real crystal has a lower symmetry."}, "notes": ["The calculation keeps the crystal's symmetry, so it could miss a gap that needs orbitals or charges to order, or atoms to pair."], "values": {"band_gap_eV": 0.0, "band_gap_with_spin_orbit_eV": 0.0}, "structure": {"cell": {"a": 10.108, "b": 3.8, "c": 12.986, "beta": 101.24}, "sites": [["Bi", "2e", 0.1732, 0.25, 0.4619], ["Sn", "2e", 0.3515, 0.25, 0.9288], ["Sn", "2e", 0.5818, 0.25, 0.6841], ["Sn", "2e", 0.9436, 0.25, 0.2046], ["S", "2e", 0.037, 0.25, 0.6377], ["S", "2e", 0.1044, 0.25, 0.9387], ["S", "2e", 0.2345, 0.25, 0.2615], ["S", "2e", 0.6046, 0.25, 0.9291], ["S", "2e", 0.6382, 0.25, 0.487], ["S", "2e", 0.6847, 0.25, 0.2087]], "relaxed_in": "r²SCAN+rVV10", "starting_structure": "a calculated one from the Alexandria database"}, "ground_state": {"method": "r²SCAN+rVV10", "program": "dft", "energy_above_hull_meV_per_atom": 67, "band_gap_eV": 0.0, "band_gap_with_spin_orbit_eV": 0.0, "magnetic_order": "none"}, "notes_on_the_results": {"notes": ["When HSE06 is made self-consistent with spin–orbit coupling, there is still no gap."]}, "run_times": {"this_property": ["HSE06 single point with band energies (20 atoms, 36 k-points, bands at 7 k-points): 36 s on 32 vCPUs (AMD EPYC).", "r²SCAN+SOC single point with band energies (20 atoms, 60 k-points, with a search for the band edges over many further k-points): 37 s on 16 vCPUs (AMD EPYC).", "HSE06+SOC single point with band energies (20 atoms, 36 k-points, bands at 1 k-point): 5.4 min on 16 vCPUs (AMD EPYC).", "r²SCAN single point (20 atoms, 24 k-points): 13 s on 4 vCPUs (AMD EPYC).", "r²SCAN single point (20 atoms, 180 k-points): 17 s on 16 vCPUs (AMD EPYC).", "r²SCAN single point with band energies (20 atoms, 96 k-points, bands at 156 k-points): 26 s on 16 vCPUs (AMD EPYC).", "Together these used 2.1 vCPU-hours."]}}